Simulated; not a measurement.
{"formula": "K3NiOs2O9", "space_group": "P-3m1", "property": "band gap", "method": {"name": "HSE06, without phonons or spin–orbit coupling", "program": "dft", "known_error": "In our tests HSE06 left no gap in two magnets that are measured to have one of about 1 eV or more."}, "notes": ["The calculation keeps the crystal's symmetry, so it could miss a gap that needs orbitals or charges to order, or atoms to pair.", "Spin–orbit coupling, which is left out, can open a gap in a partly filled 4d or 5d shell.", "An atomic sphere holds only a third to three quarters of a 4d or 5d ion's spin.", "The remaining notes are on the crystal's structure and ground state.", "A non-collinear magnetic order, of which none was calculated, may be lower.", "The magnetic orders were compared without spin–orbit coupling, which is strong on Os, and can change which is lowest.", "r²SCAN+U can choose the wrong magnetic order, or give one to a crystal that really has none."], "caution": "The crystal's structure or ground state is in some doubt; see the notes after the results.", "structure": {"cell": {"a": 5.516, "c": 6.821}, "sites": [["K", "1a", 0, 0, 0], ["K", "2d", "1/3", "2/3", 0.3412], ["Ni", "1b", 0, 0, 0.5], ["Os", "2d", "1/3", "2/3", 0.8312], ["O", "3e", 0.5, 0, 0], ["O", "6i", 0.1734, 0.8266, 0.6814]], "relaxed_in": "r²SCAN+U (U = 2.4 eV on Ni)", "starting_structure": "a calculated one from the Alexandria database"}, "values": {"band_gap_eV": 0.0, "sizes_of_the_largest_moments_within_atomic_spheres_μB": {"Ni": 1.77, "Os": 0.47, "O": 0.19}}, "ground_state": {"method": "r²SCAN+U", "program": "dft", "energy_above_hull_meV_per_atom": 39, "band_gap_eV": 0.0, "band_gap_with_spin_orbit_eV": 0.0, "magnetic_order": "antiferromagnetic"}, "notes_on_the_results": {"notes": ["The remaining notes are on the crystal's structure and ground state.", "The crystal comes out as a metal with its U, which suits insulators: a U favours moments, and an order of charges or orbitals that would open a gap can be missed.", "Spin–orbit coupling takes the ground state's density of states at the Fermi level from 0.17 to 0.30 per eV per atom."]}, "run_times": {"this_property": ["HSE06 single point with band energies, 2 runs (30 atoms, 48 k-points, bands at 12 k-points, spin-polarised): 2.4 to 2.8 min each on 32 vCPUs (Intel Xeon).", "PBEsol+U single point, 4 runs (30 atoms, 8 k-points, spin-polarised): 23 to 25 s each on 4 vCPUs (Intel Xeon), summing to 94 s.", "PBEsol+U search for the lowest filling of the orbitals (30 atoms, 8 k-points, spin-polarised, light settings): 4.1 min on 4 vCPUs (Intel Xeon).", "Together these used 3.1 vCPU-hours."]}}